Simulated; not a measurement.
{"formula": "CaAcAsTe", "space_group": "R3m", "property": "effective masses", "method": {"name": "r²SCAN+rVV10 without spin–orbit coupling or phonons, as the bare bands' conductivity masses, averaged over each edge's carriers at 300 K", "program": "The DFT code and BoltzTraP2 26.3.1", "known_error": "In our tests against HSE06 with spin–orbit coupling, r²SCAN's mean masses were 8% off for the electrons of 12 semiconductors and 13% off for the holes of nine, which were mostly too light."}, "notes": ["A carrier's mass is the harmonic mean over directions.", "The distance to the next band is the least at one k-point, among the states within 0.1 eV of the edge.", "Spin–orbit coupling on its heavy atoms can change the masses markedly.", "Coordinates of k are in the reciprocal axes of the conventional cell.", "The remaining notes are on the crystal's structure and ground state.", "Without spin–orbit coupling, a narrow gap in r²SCAN+rVV10 of a compound of Sb, Te, Hg or Tl can be too wide as well as too narrow.", "With spin–orbit coupling a gap in r²SCAN+rVV10 is usually too narrow, so it needn't be nearer the real one than the gap without."], "values": {"electron_mass_mₑ": 0.36, "electron_density_of_states_mass_mₑ": 0.97, "effective_density_of_conduction_states_at_300_K_per_cm3": 2.4e+19, "conduction_bottom_at": "zone-boundary point k = (0, 0.5, 1)", "distance_to_the_next_conduction_band_eV": 2.35, "hole_mass_mₑ": 0.75, "hole_masses_by_direction_mₑ": {"in the ab plane": 0.8, "along c": 0.66}, "hole_density_of_states_mass_mₑ": 1.4, "effective_density_of_valence_states_at_300_K_per_cm3": 4e+19, "valence_top_at": "near k = (0, 0.01, 0.07)", "distance_to_the_next_valence_band_eV": 0.0}, "structure": {"cell": {"a": 4.526, "c": 22.117}, "sites": [["Ca", "3a", 0, 0, 0], ["Ac", "3a", 0, 0, 0.4823], ["As", "3a", 0, 0, 0.7405], ["Te", "3a", 0, 0, 0.2477]], "relaxed_in": "r²SCAN+rVV10", "starting_structure": "a calculated one from the Alexandria database"}, "ground_state": {"method": "r²SCAN+rVV10", "program": "dft", "energy_above_hull_meV_per_atom": 49, "magnetic_order": "none"}, "run_times": {"this_property": ["r²SCAN+rVV10 single point with band energies, 5 runs (4 atoms, 64 k-points): from 17 s (bands at 1 k-point) to 64 s (bands at 260 k-points) on 4 vCPUs (Intel Xeon), summing to 3.6 min.", "r²SCAN+rVV10 single point with band energies, 2 runs (4 atoms, 64 k-points, bands at 320 k-points): 26 to 30 s each on 16 vCPUs (Intel Xeon).", "BoltzTraP2, band interpolation and Boltzmann transport (4 atoms, 4 bands, 749 irreducible k-points): 34 s on 4 vCPUs (Intel Xeon).", "Together these used 32 vCPU-minutes."]}}